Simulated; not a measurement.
{"fragment": "Mo((CH3)3CN)2(N(CH3)2)2", "formula": "MoC12H30N4", "covered_by": "B*, 42 in the cell, or 24.0 a nm²", "face": "Mo(110)", "about": "Part of a network of reactions for the thermal atomic layer deposition of Mo on itself. The slab was cut from the crystal at rev-vdW-DF2's lattice (a = 3.149 Å), and is 6.7 Å thick, with its lowest 50% of atoms held. In rev-vdW-DF2's tests of this slab with Cl, CO and an adatom, a finer k-mesh than the energies' moved an energy of adsorption by up to 0.03 eV (1.5%), a wider cell (where the site was the same) by 0.02 eV (0.8%), and more held layers by 0.02 eV (0.9%), where the percentages are of those energies' mean size. ", "method": "Plane-wave PAW DFT in our DFT code. rev-vdW-DF2 made the structures and vibrations, from starts that learned potentials proposed, and r²SCAN+rVV10, optB88-vdW and RPBE are single points on those structures. optB88-vdW is close kin to rev-vdW-DF2, so their agreement shows little. RPBE has no dispersion, so it binds large fragments too weakly, to the slab and to each other. A star marks what is adsorbed. Energies are electronic, with no zero-point energy unless they say so. PET-MAD ran with D3 dispersion. The slab is Mo100, with its lowest 50 atoms held, in a cell of 1.75 nm² by 30 Å, with a dipole correction. Its k-mesh is 2×2 shifted for structures and 3×3 for energies, which are extrapolated from a Gaussian smearing of 0.2 eV. Each energy had a search for lower electronic states. rev-vdW-DF2's also tested for a magnet, and the other methods have spin only where it found one. In a bond or a structure the slab's atoms are marked (s) and the layer's (l), and z is from the slab's highest atom under the layer alone. Atoms count as bonded within 1.22 times the sum of their covalent radii plus 0.1 Å, and hollows of different stacking aren't told apart. Wavenumbers are with the slab held still, so by the reduced mass the stretch of a bond to one of its atoms is too low, by up to about half where that atom is much the lighter. The layer is held still too, so the stretch of a heavy atom's bond to one of its light atoms can be several times too low. The layer serves as the surface. Its atoms stay near their places in the lowest arrangement found in which all touch the slab, and none of the slab's moves by over about 1.8 Å. Each energy is taken against that layer alone. Whatever the equation names is added to the whole layer. Whether such a layer would form, or last at a process's temperature, isn't tested here.", "the_layer_alone_in_rev-vdW-DF2": {"copies_by_their_bonds": {"B to 3 Mo": 34, "B to 4 Mo": 5, "B to 1 Mo": 3}, "contacts_of_bonding_length_between_copies": {"B–B": 69}}, "known_errors": ["Against 9 binding energies of H, O and small molecules on Ru, Rh and Ir, derived from measurements, the mean absolute error was 0.33 eV (29% of the mean size) in rev-vdW-DF2, 0.49 (43%) in r²SCAN+rVV10, 0.33 (29%) in optB88-vdW and 0.29 (25%) in RPBE. In rev-vdW-DF2, all of them were too strong. RPBE's error is mostly that of NH₃ and two alkanes, which it binds too weakly or not at all. In rev-vdW-DF2, 7 differences between them of over 0.2 eV (0.61 on average) were 25% off, and 100% had the right sign. So rev-vdW-DF2 missed our pass mark (0.2 eV and 25%, with differences under 50% off and 85% right in sign). Trends between faces are barely tested. No measured case had a halogen, a precursor or a large ligand, or was on Mo or a compound.", "In all 26 whole reactions that were checked against tabulated enthalpies (of metal halides, carbonyls and RuO₄), all four methods put the way from the gaseous precursor to the film too far uphill, by a mean 1.6 to 1.9 eV a molecule (47% to 57% of the mean size). Their spread doesn't show this error, and how it's shared among the steps is unknown.", "That check is of clean faces. Among spectators only two values were checked, water's binding among O on Ru and CO's barrier to burning among O on Rh (with 0.44 of a layer, against the measured 0.5), and the mean absolute error was 0.18 eV (20% of the mean size) in rev-vdW-DF2, 0.33 (37%) in r²SCAN+rVV10, 0.18 (21%) in optB88-vdW and 0.27 (30%) in RPBE. These are too few for a pass.", "A lower arrangement may exist. A fragment that is no step's reactant has seldom had such a start.", "Of 161 random states and tops on covered faces, a search twice as long from another seed found one lower by over 0.1 eV for 29 (18%), by 1.12 eV at most, and only a higher one for 25. It found one for 1 of the 2 that had none.", "In 14 random cases with no spin in the narrower cells, VASP's r²SCAN+rVV10 gave the saddles' heights over their two ends within 0.008 eV of this program's on average (1.0% of their mean size), and 0.04 eV at worst."], "search": "The learned potential PET-MAD relaxed 112 starts, and then 96 changes to the lowest. The starts brought the free molecule down onto the layer, so a lower form may lie behind a barrier. Another learned potential relaxed the lowest again, with more starts. DFT relaxed 4 of the proposed structures. The given state is from one that was taken from the path of a step.", "reaction": "Mo((CH3)3CN)2(N(CH3)2)2(g) → Mo((CH3)3CN)2(N(CH3)2)2*", "its_energy_eV": {"covered": {"rev-vdW-DF2": -4.28, "r²SCAN+rVV10": -4.38, "optB88-vdW": -4.31, "RPBE": -0.62, "range": "3.76 eV, 111% of their mean size (0.10 eV without RPBE)", "signs": "agree"}, "clean": {"rev-vdW-DF2": -4.68, "r²SCAN+rVV10": -5.28, "optB88-vdW": -4.69, "RPBE": -0.43}}, "rise_from_the_clean_face_eV": {"rev-vdW-DF2": 0.41, "r²SCAN+rVV10": 0.9, "optB88-vdW": 0.38, "RPBE": -0.18, "range": "1.08 eV, 231% of their mean size (0.52 eV without RPBE)", "signs": "differ, but only by RPBE's"}, "in_rev-vdW-DF2": {"bonded": "Mo to 7 B; N to 1 B (×3)", "bonded_on_the_clean_face": "Mo to 4 Mo; N to 1 Mo (×4)", "bonds_to_the_slab_Å": {"Mo1–B(l)": [2.33, 2.42, 2.46, 2.48, 2.55, 2.65, 2.78], "N29–B(l)": [1.48], "N34–B(l)": [1.53], "N43–B(l)": [1.57]}, "own_bonds_Å": {"C2–C6": 1.54, "C6–C7": 1.54, "C6–C11": 1.54, "Mo1–N15": 1.76, "C6–N15": 1.46, "C16–C20": 1.55, "C20–C21": 1.53, "C20–C25": 1.55, "Mo1–N29": 2.1, "C20–N29": 1.49, "Mo1–N34": 2.31, "C30–N34": 1.47, "N34–C35": 1.47, "Mo1–N43": 2.24, "C39–N43": 1.48, "N43–C44": 1.47}, "bader_charge_e": -0.86, "bader_charges_e": {"Mo1": 1.8, "C2": 0.03, "C6": 0.38, "C7": 0.02, "C11": 0.03, "N15": -0.97, "C16": 0.02, "C20": 0.35, "C21": 0.03, "C25": 0.02, "N29": -1.4, "C30": 0.32, "N34": -1.34, "C35": 0.29, "C39": 0.3, "N43": -1.28, "C44": 0.31}, "work_function_eV": {"the_layer_alone": 5.47, "with_it": 4.07}, "structure_Å": "Mo1 0.00 0.00 3.23; C2 -0.49 -2.78 6.14; H3 -1.01 -3.27 6.97; H4 0.40 -2.29 6.54; H5 -0.19 -3.55 5.42; C6 -1.45 -1.75 5.50; C7 -2.60 -2.53 4.83; H8 -3.02 -3.24 5.55; H9 -3.41 -1.87 4.50; H10 -2.23 -3.09 3.96; C11 -1.97 -0.85 6.64; H12 -2.50 -1.47 7.37; H13 -2.66 -0.08 6.28; H14 -1.13 -0.36 7.15; N15 -0.76 -0.94 4.51; C16 0.93 3.87 5.06; H17 1.34 4.40 5.93; H18 -0.16 3.92 5.11; H19 1.27 4.40 4.15; C20 1.45 2.41 5.07; C21 0.87 1.67 6.27; H22 -0.23 1.64 6.22; H23 1.16 2.18 7.21; H24 1.23 0.63 6.31; C25 2.99 2.51 5.20; H26 3.24 3.16 6.05; H27 3.44 2.94 4.29; H28 3.45 1.53 5.38; N29 1.09 1.71 3.81; C30 -1.84 2.60 3.67; H31 -2.75 3.18 3.44; H32 -1.79 2.44 4.76; H33 -0.97 3.16 3.34; N34 -1.91 1.29 3.01; C35 -3.13 0.63 3.51; H36 -3.05 0.52 4.60; H37 -3.27 -0.35 3.05; H38 -4.00 1.26 3.29; C39 1.74 -2.63 3.76; H40 0.82 -3.07 3.35; H41 1.73 -2.68 4.85; H42 2.60 -3.21 3.38; N43 1.88 -1.22 3.35; C44 3.03 -0.65 4.05; H45 3.27 0.34 3.66; H46 2.79 -0.58 5.13; H47 3.91 -1.30 3.92; B(l) 1.68 -0.99 1.81; B(l) 0.07 -1.62 1.36; B(l) 0.24 1.66 1.31; B(l) 1.50 2.23 2.48; B(l) -1.37 0.97 1.61; B(l) 1.70 0.83 1.37; B(l) -1.41 -0.81 1.39"}, "run_times": ["a search for a fragment's layers with the learned potential PET-MAD (142 atoms): 2,885 s on 16 vCPUs (AMD EPYC).", "anneals by molecular dynamics, and relaxations with a learned potential, and not DFT (142 atoms): 61 s on one shared H100.", "relaxations with a learned potential, and not DFT, 2 runs (142 to 189 atoms): 2 to 55 s each on one shared H100.", "rev-vdW-DF2 relaxation of a slab in our DFT code, 9 runs (142 to 189 atoms): 243 to 1,061 s each on 16 vCPUs (AMD EPYC, Intel Xeon).", "rev-vdW-DF2 single point on a slab in our DFT code, with a search for lower electronic states, 2 runs (142 atoms): 94 to 507 s each on 16 vCPUs (AMD EPYC).", "a search for a fragment's poses with the learned potential PET-MAD (189 atoms): 2,707 s on 16 vCPUs (AMD EPYC).", "a run of our DFT code that needed more memory, 2 runs (142 to 189 atoms): 202 to 271 s each on 16 vCPUs (AMD EPYC).", "rev-vdW-DF2 single point on a slab in our DFT code, with a search for lower electronic states, 2 runs (142 to 189 atoms): 409 to 766 s each on 32 vCPUs (AMD EPYC).", "r²SCAN+rVV10 single point on a slab in our DFT code, with a search for lower electronic states, 2 runs (142 to 189 atoms): 440 to 441 s each on 16 vCPUs (AMD EPYC).", "optB88-vdW single point on a slab in our DFT code, with a search for lower electronic states, 2 runs (142 to 189 atoms): 183 to 577 s each on 16 vCPUs (AMD EPYC, Intel Xeon).", "RPBE single point on a slab in our DFT code, with a search for lower electronic states, 2 runs (142 to 189 atoms): 192 to 395 s each on 16 vCPUs (AMD EPYC, Intel Xeon).", "rev-vdW-DF2 force constants of an adsorbate by finite differences in our DFT code, 8 runs (189 atoms): 1,838 to 5,972 s each on 16 vCPUs (AMD EPYC, Intel Xeon)."]}